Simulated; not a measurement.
{"step": "PtF2* + H* → PtF* + HF*", "face": "Pt(111)", "about": "Part of a network of reactions for the thermal atomic layer deposition of Pt on itself. The slab was cut from the crystal at rev-vdW-DF2's lattice (a = 3.954 Å), and is 6.8 Å thick, with its lowest 50% of atoms held. In rev-vdW-DF2's tests of this slab with Cl, CO and an adatom, a finer k-mesh than the energies' moved an energy of adsorption by up to 0.02 eV (1.5%), a wider cell (where the site was the same) by 0.03 eV (1.7%), and more held layers by 0.04 eV (2.7%), where the percentages are of those energies' mean size.", "method": "Plane-wave PAW DFT in our DFT code. rev-vdW-DF2 made the structures and vibrations, from starts that learned potentials proposed, and r²SCAN+rVV10, optB88-vdW and RPBE are single points on those structures. optB88-vdW is close kin to rev-vdW-DF2, so their agreement shows little, and RPBE has no dispersion, so it binds large fragments too weakly. A star marks what is adsorbed. Each fragment is alone in its cell on a clean face, where a film that grows is crowded and rough. Energies are electronic, with no zero-point energy unless they say so. The slab is Pt76, with its lowest 38 atoms held, in a cell of 1.29 nm² by 25 Å, with a dipole correction. Its k-mesh is 2×2 shifted for structures and 3×3 shifted for energies, which are extrapolated from a Gaussian smearing of 0.2 eV. Each energy had a search for lower electronic states. rev-vdW-DF2's also tested for a magnet, and the other methods have spin only where it found one. Wavenumbers are with the slab held still, so by the reduced mass the stretch of a bond to one of its atoms is too low, by up to about half where that atom is much the lighter. Reactants and products are each at their lowest found, and apart, from runs that aren't among those timed here. Atoms count as bonded within 1.22 times the sum of their covalent radii plus 0.1 Å, and hollows of different stacking aren't told apart.", "search": "The learned potential PET-MAD began 18 scans and 40 guesses with the bonds half made, and refined the lowest, which it also tried at 24 other places. Another learned potential climbed from 32 copies of the lowest tops. DFT tried 2 of the lowest paths, and a lower one may exist. Moves between sites and conformers are taken to be faster than the step. One calculator jumped between all these structures, which is the likely cause of any warning on its trajectory's energy.", "known_errors": ["Against 15 barriers of small molecules on Ru, Rh, Ir and NiAl, derived from measurements (three are those of functionals that match molecular beams, one of them RPBE), the mean absolute error was 0.41 eV (46% of the mean size) in rev-vdW-DF2, 0.50 (55%) in r²SCAN+rVV10, 0.35 (39%) in optB88-vdW and 0.16 (18%) in RPBE. On average rev-vdW-DF2 put the 7 from the gas 0.56 eV (77%) too low, the 5 splittings on the surface 0.29 eV (31%) too low and the 3 recombinations 0.28 eV (22%) too high. In rev-vdW-DF2, 29 differences between them of over 0.2 eV (0.87 on average) were 58% off, and 86% had the right sign. So rev-vdW-DF2 missed our pass mark (0.2 eV and 25%, with differences under 50% off and 85% right in sign). RPBE met it. Trends between faces are barely tested. No measured case had a halogen, a precursor or a large ligand, or was on Mo or a silicide.", "In all 26 whole reactions that were checked against tabulated enthalpies (of metal halides, carbonyls and RuO₄), all four methods put the way from the gaseous precursor to the film too far uphill, by a mean 1.6 to 1.9 eV a molecule (47% to 57% of the mean size). Their spread doesn't show this error, and how it's shared among the steps is unknown.", "A random 162 steps were searched again on PET-MAD alone, about three times as hard and from another seed. In rev-vdW-DF2 its top was over 0.1 eV lower (about 14% of a typical barrier) in 24, and that much higher in 11. Only 10 of the lower ones were converged saddles that lead to the products, and those were at most 0.5 eV lower.", "As a test of the program alone, VASP made r²SCAN+rVV10 single points on the same structures for 1099 steps of smaller fragments without spin. Its barriers differed from our DFT code's by a mean 0.004 eV (0.6% of their mean size), and by at most 0.03."], "outcome": "On the lowest proposed path DFT couldn't converge this step's saddle, so the barrier is only an estimate, which may be too high or too low. The top is no stationary point: DFT relaxed it with its reacting coordinates held where PET-MAD's path was highest, and with springs on any other bond within the adsorbate that was about to part. ", "reaction_energy_eV": {"rev-vdW-DF2": -0.5, "r²SCAN+rVV10": -0.17, "optB88-vdW": -0.49, "RPBE": -0.98, "range": "0.81 eV, 151% of their mean size (0.33 eV without RPBE)", "signs": "agree"}, "in_rev-vdW-DF2": {"apart": {"PtF2*": "Pt to 2 Pt; F to 1 Pt (×2)", "H*": "H to 3 Pt", "PtF*": "Pt to 3 Pt", "HF*": "no bond to the slab"}, "at_the_top": {"bonds_to_the_slab_Å": {"Pt1–Pt(s)": [2.55, 2.55, 2.57], "H4–Pt(s)": [1.61]}, "own_bonds_Å": {"Pt1–F2": 1.92, "Pt1–F3": 2.04}, "bader_charge_e": -0.12, "bader_charges_e": {"Pt1": 0.71, "F2": -0.51, "F3": -0.55, "H4": 0.22}, "work_function_eV": {"clean": 5.95, "with_it": 6.85}, "d_band_centre_of_the_bonded_atoms_when_clean_eV": -2.18, "largest_move_of_a_slab_atom_Å": 0.14, "wavenumbers_cm-1": "147i 49 76 79 117 127 166 385 523 534 562 1685", "structure_Å": "Pt1 0.00 0.00 1.97; F2 0.85 0.14 3.68; F3 -1.75 -0.22 2.98; H4 -2.77 -0.33 1.70; Pt(s) -0.57 -1.53 0.02; Pt(s) -0.91 1.36 0.01; Pt(s) 1.75 0.20 0.10; Pt(s) -3.13 -0.36 0.14"}}, "notes": ["In RPBE the top lies below the reactants or the products, so the barrier is only the rise to the higher of those."], "run_times": ["a search for a fragment's poses with the learned potential PET-MAD (79 atoms): 369 s on 16 vCPUs (AMD EPYC).", "a search for a step's saddles with the learned potential PET-MAD (80 atoms): 2,632 s on 16 vCPUs (Intel Xeon).", "rev-vdW-DF2 search for a saddle and its ends in our DFT code, with the learned potential PET-MAD choosing the steps (80 atoms): 2,522 s on 16 vCPUs (Intel Xeon).", "rev-vdW-DF2 relaxation of a slab in our DFT code (76 atoms): 85 s on 16 vCPUs (Intel Xeon).", "rev-vdW-DF2 single point on a slab in our DFT code, with a search for lower electronic states, 3 runs (76 to 80 atoms): 26 to 482 s each on 16 vCPUs (AMD EPYC).", "r²SCAN+rVV10 single point on a slab in our DFT code, with a search for lower electronic states, 2 runs (76 to 80 atoms): 201 to 323 s each on 16 vCPUs (AMD EPYC, Intel Xeon).", "optB88-vdW single point on a slab in our DFT code, with a search for lower electronic states, 2 runs (76 to 80 atoms): 106 to 198 s each on 16 vCPUs (AMD EPYC, Intel Xeon).", "RPBE single point on a slab in our DFT code, with a search for lower electronic states, 2 runs (76 to 80 atoms): 58 to 88 s each on 16 vCPUs (AMD EPYC, Intel Xeon).", "searches for saddles and their ends with a learned potential, and not DFT (80 atoms): 12 s on one shared H100.", "rev-vdW-DF2 force constants of an adsorbate by finite differences in our DFT code (80 atoms): 653 s on 16 vCPUs (AMD EPYC)."]}